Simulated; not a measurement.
{"material": "amorphous Si₈₁N₁₉ at 2.563 g/cm³", "family": "covalent amorphous films", "design": {"base": "Si", "second": "N", "second_percent": 19, "third": null, "third_percent": 0, "fourth": null, "fourth_percent": 0, "packing": 103}, "nominal_atomic_percent": {"N": 19.0, "Si": 81.0}, "method": "One cell of this glass, which learned potentials quenched from the melt and DFT then relaxed. One cell's values scatter about the glass's. Springs hindered gas molecules from forming while it was hot, and where there is Si they also hinder any O from bonding to C or H. The density is an input. So fast a quench leaves far more dangling bonds than a real film has, and the composition may really crystallise or unmix. VASP then calculated the cells in r²SCAN+rVV10 at one k-point, without spin. A cell counts as relaxed if no force is over 0.15 eV/Å. A learned potential proposes how the ions follow a strain or a field, and directions in which it slides are pinned. That can leave one cell's modulus a fifth too high. The moduli are Voigt's averages, an upper bound. Neighbours are counted within 0.4 Å of the sum of their covalent radii but not across four-membered rings, and their means are over the atoms other than hydrogen. The mean bond length averages each kind of bond's median, and leaves out bonds to hydrogen. The formation energy is from the elements' crystals and molecules, whose runs had their own cutoff and k-meshes, with no correction. The electrons' responses are plain r²SCAN's. The spectrum is of independent electrons on a finer mesh, with the empty bands raised by HSE06's shift. The index is at 633 nm, from ε∞ in a finite field, with that spectrum's dispersion. A defect's absorption can pull a cell's index below √ε∞.", "check_against_measurements": {"summary": "Against measurements on deposited films, at their measured densities, this method's mean error, and its root-mean-square error in a change, were: Young's modulus 15% high and 31% (9 cases, and 4 with no value); index 31% high and 76% (10 cases, and 7 with no value); dielectric constant κ 4% low and 23% (13 cases, and 1 with no value). Over amorphous materials of all sorts, they were 1% high and 2% for 50 bond lengths, and 1% high and 13% for 53 coordination numbers. The index did no better than predicting no change. No formation energy or thermal conductivity was compared.", "properties": {"Young's modulus": {"bar": "missed, with an error in a change of 31%, against a bar of 22% and 143% for predicting no change", "least_change_taken_as_resolved": "37%"}, "dielectric constant κ": {"bar": "missed, with an error in a change of 23%, against a bar of 15% and 40% for predicting no change", "least_change_taken_as_resolved": "27%"}, "mean bond length": {"bar": "missed, with an error in a change of 2.7% among films, against a bar of 2% and 22% for predicting no change", "least_change_taken_as_resolved": "4%"}, "mean coordination number": {"bar": "missed, with an error in a change of 13% (15% among films), against a bar of 10% and 69% for predicting no change", "least_change_taken_as_resolved": "17%"}}, "failed": {"refractive index": "an error in a change of 76%, against a bar of 3.5% and 18% for predicting no change"}}, "atoms_in_the_cell": {"N": 18, "Si": 79}, "density_g_per_cm3": 2.563, "youngs_modulus_gpa": 139.553, "mean_coordination": 3.835, "mean_bond_length_angstrom": 2.179, "formation_energy_ev_per_atom": -0.049, "pressure_gpa": 1.35, "static_dielectric_constant": 17.352, "refractive_index": 4.003, "bulk_modulus_gpa": 97.481, "shear_modulus_gpa": 55.316, "electronic_dielectric_constant": 14.613, "hse06_gap_between_levels_at_gamma_ev": 0.831, "failures": [], "structure_from_the_learned_potential": {"cubic_cell_side_angstrom": 11.698, "positions_angstrom": {"N": [[3.611, 7.348, 4.769], [0.092, 3.54, 1.481], [10.844, 8.82, 6.18], [0.616, 1.394, 7.662], [9.209, 0.285, 2.358], [10.844, 4.564, 10.779], [8.125, 1.657, 8.054], [0.653, 6.995, 4.638], [0.32, 10.349, 8.253], [1.824, 8.641, 6.508], [8.853, 9.868, 4.417], [4.183, 4.99, 3.002], [1.206, 2.641, 10.754], [8.835, 6.284, 1.452], [6.886, 4.465, 2.279], [8.401, 7.938, 6.311], [9.22, 11.007, 6.89], [10.279, 0.65, 9.388]], "Si": [[8.918, 0.113, 8.433], [11.03, 7.123, 5.812], [9.757, 5.781, 2.886], [9.664, 4.662, 9.486], [1.632, 4.945, 6.543], [10.778, 3.586, 2.912], [0.594, 11.473, 0.945], [9.482, 7.26, 0.122], [3.666, 0.157, 10.174], [8.883, 8.477, 3.344], [5.989, 0.596, 10.44], [1.359, 9.56, 11.545], [1.086, 8.386, 1.833], [0.491, 9.792, 6.57], [7.122, 6.046, 1.61], [9.253, 9.45, 6.054], [3.444, 4.658, 1.415], [2.529, 3.522, 10.069], [3.395, 11.239, 7.966], [2.098, 7.175, 5.582], [2.233, 1.333, 6.972], [6.976, 9.49, 1.867], [9.9, 11.451, 0.848], [0.392, 3.463, 5.02], [1.018, 9.145, 9.329], [1.107, 4.991, 1.482], [4.014, 6.987, 8.398], [5.606, 4.066, 3.435], [0.251, 6.59, 2.99], [8.087, 3.258, 10.763], [3.387, 8.022, 1.663], [7.64, 10.642, 10.027], [6.4, 1.494, 8.229], [5.147, 8.165, 5.197], [7.592, 3.143, 1.339], [5.0, 10.549, 5.078], [11.066, 2.253, 6.782], [6.394, 9.432, 8.577], [11.414, 3.106, 11.516], [6.557, 7.577, 3.294], [11.504, 6.071, 11.406], [6.513, 0.537, 4.388], [5.553, 11.197, 7.256], [4.377, 3.243, 11.487], [2.845, 8.929, 7.912], [8.268, 2.033, 4.9], [4.657, 9.983, 1.634], [6.254, 6.353, 11.041], [9.076, 1.993, 2.743], [3.421, 11.076, 3.309], [8.114, 10.995, 3.303], [9.893, 0.53, 5.733], [8.935, 6.553, 5.067], [0.205, 0.275, 8.919], [1.745, 1.58, 4.701], [5.149, 1.807, 3.025], [9.765, 1.46, 10.896], [5.321, 3.516, 7.795], [9.143, 3.093, 7.792], [0.275, 11.427, 4.868], [2.899, 1.563, 2.68], [5.996, 4.185, 10.027], [1.518, 0.919, 10.824], [1.177, 10.403, 2.979], [5.826, 1.724, 0.77], [6.068, 4.554, 5.816], [3.706, 9.82, 11.238], [8.358, 4.267, 5.903], [5.059, 8.24, 10.058], [0.558, 6.916, 9.415], [11.376, 5.671, 7.691], [7.575, 7.617, 7.786], [3.002, 3.371, 7.78], [8.388, 6.602, 9.801], [8.654, 9.529, 0.184], [2.593, 5.893, 9.91], [4.188, 6.688, 3.289], [5.715, 6.612, 6.861], [3.872, 6.491, 0.045]]}}, "structure_relaxed_by_dft": {"cubic_cell_side_angstrom": 11.698, "positions_angstrom": {"N": [[3.627, 7.379, 4.772], [11.689, 3.574, 1.488], [10.838, 8.785, 6.203], [0.656, 1.402, 7.669], [9.21, 0.284, 2.348], [10.883, 4.578, 10.73], [8.15, 1.641, 8.059], [0.666, 6.956, 4.667], [0.345, 10.36, 8.246], [1.817, 8.64, 6.492], [8.822, 9.796, 4.415], [4.156, 4.986, 3.028], [1.208, 2.659, 10.773], [8.796, 6.27, 1.476], [6.842, 4.469, 2.29], [8.407, 7.844, 6.294], [9.216, 10.968, 6.897], [10.301, 0.657, 9.386]], "Si": [[8.938, 0.093, 8.439], [11.095, 7.087, 5.898], [9.711, 5.864, 2.948], [9.973, 4.785, 9.244], [1.785, 4.902, 6.48], [10.736, 3.595, 2.965], [0.575, 11.45, 0.902], [9.451, 7.235, 0.123], [3.653, 0.16, 10.17], [8.721, 8.45, 3.299], [5.974, 0.586, 10.434], [1.348, 9.521, 11.546], [1.045, 8.407, 1.864], [0.478, 9.792, 6.557], [7.075, 6.039, 1.597], [9.247, 9.4, 6.055], [3.375, 4.61, 1.457], [2.517, 3.549, 10.05], [3.421, 11.242, 7.948], [2.128, 7.168, 5.591], [2.269, 1.333, 6.949], [6.932, 9.558, 1.815], [9.872, 11.455, 0.811], [0.417, 3.443, 5.035], [1.079, 9.169, 9.317], [1.056, 4.999, 1.523], [4.019, 7.002, 8.413], [5.571, 4.042, 3.455], [0.239, 6.61, 3.02], [8.127, 3.484, 10.775], [3.333, 8.015, 1.652], [7.648, 10.642, 10.02], [6.42, 1.496, 8.263], [5.17, 8.172, 5.192], [7.603, 3.179, 1.334], [5.007, 10.555, 5.059], [11.076, 2.217, 6.779], [6.458, 9.42, 8.534], [11.402, 3.121, 11.506], [6.462, 7.63, 3.204], [11.481, 6.096, 11.433], [6.512, 0.541, 4.321], [5.573, 11.195, 7.257], [4.349, 3.296, 11.47], [2.866, 8.94, 7.875], [8.253, 2.011, 4.911], [4.607, 9.99, 1.627], [6.133, 6.431, 11.1], [9.042, 1.993, 2.752], [3.383, 11.062, 3.314], [8.136, 10.985, 3.311], [9.878, 0.51, 5.734], [9.03, 6.404, 5.246], [0.235, 0.288, 8.923], [1.766, 1.575, 4.691], [5.121, 1.802, 2.975], [9.754, 1.504, 10.883], [5.345, 3.521, 7.827], [9.198, 3.06, 7.865], [0.25, 11.443, 4.878], [2.862, 1.536, 2.632], [5.975, 4.308, 10.05], [1.523, 0.933, 10.827], [1.116, 10.432, 2.984], [5.825, 1.785, 0.712], [6.04, 4.534, 5.826], [3.684, 9.807, 11.208], [8.323, 4.216, 6.002], [5.11, 8.287, 10.031], [0.563, 6.964, 9.465], [11.622, 5.654, 7.694], [7.588, 7.522, 7.804], [3.051, 3.34, 7.784], [8.488, 6.465, 9.784], [8.639, 9.518, 0.158], [2.575, 5.912, 9.908], [4.159, 6.695, 3.283], [5.705, 6.602, 6.863], [3.8, 6.429, 0.086]]}}, "run_times": ["melt and quenches on learned NEPs in LAMMPS, and an anneal on PET-MAD-S 1.6, 6 runs (97 to 104 atoms): 3,603 to 4,272 s each on 4 vCPUs (AMD EPYC, Intel Xeon).", "r²SCAN+rVV10 relaxation in VASP, 6 runs (97 to 104 atoms): 481 to 1,480 s each on 16 vCPUs (AMD EPYC).", "r²SCAN response to a field in VASP, with no result, 2 runs: 84 to 4,880 s each on 16 vCPUs (AMD EPYC, Intel Xeon).", "r²SCAN+rVV10 elastic constants in VASP, 6 runs (97 to 104 atoms): 969 to 1,223 s each on 16 vCPUs (AMD EPYC).", "HSE06 levels in VASP, 4 runs (97 to 104 atoms): 96 to 192 s each on 16 vCPUs (AMD EPYC, Intel Xeon).", "r²SCAN optical spectrum in VASP, 4 runs (97 to 104 atoms): 686 to 1,276 s each on 16 vCPUs (AMD EPYC).", "r²SCAN response to a field in VASP, 2 runs (97 atoms): 1,144 to 1,988 s each on 16 vCPUs (AMD EPYC, Intel Xeon).", "r²SCAN+rVV10 force constants in VASP, 2 runs (97 atoms): 832 to 1,114 s each on 16 vCPUs (AMD EPYC)."]}